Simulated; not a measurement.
{"formula": "ScCo2", "space_group": "Fd-3m", "property": "relaxed structure and ground state", "method": {"name": "AM05", "program": "VASP 6.6.1", "in_general": "The crystal is relaxed with density functional theory in VASP, a plane-wave PAW code, using AM05, a GGA functional, with spin. DFT starts from a learned potential's guess (PET-MAD or PET-OMat) where that lies near the starting structure, and from the starting structure too where the guess goes far. A few collinear magnetic orders are tried wherever a moment survives, and the relaxation keeps the starting symmetry unless such an order lowers it. All this is at 0 K, for perfectly ordered crystals, without zero-point energy, spin–orbit coupling, a Hubbard U or long-range dispersion forces. VASP gives the energies, forces and stresses, and our own optimiser moves the atoms and the cell, with the stress corrected for the finite cutoff."}, "values": {"volume_Å3_per_atom": 12.73, "density_g_per_cm3": 7.08, "formation_energy_eV_per_atom": -0.351, "band_gap_eV": 0.0, "magnetic_order": "none"}, "structure": {"origin_choice": 2, "cell": {"a": 6.734}, "sites": [["Sc", "8a", 0.125, 0.125, 0.125], ["Co", "16d", 0.5, 0.5, 0.5]], "relaxed_in": "AM05", "starting_structure": "a measured one from the Crystallography Open Database", "before_relaxation": {"space_group": "Fd-3m", "origin_choice": 2, "cell": {"a": 6.89}, "sites": [["Sc", "8a", 0.125, 0.125, 0.125], ["Co", "16d", 0.5, 0.5, 0.5]]}}, "measured": ["Measured at an unlisted temperature: a = 6.890 Å (Voprosy Teorii i Primeneniya Redkozem Metal., Akad. Nauk SSSR 1983, 153, 1964; COD 1524430). The relaxed volume is 6.6% smaller."], "notes_on_the_results": {"notes": ["Relaxed ScCo₂: space group Fd-3m, 6 atoms in the primitive cell, 12.73 Å³ per atom, 7.08 g/cm³", "Neighbours: Sc has 12 Co at 2.79 Å and 4 Sc at 2.92 Å. Co has 6 Co at 2.38 Å and 6 Sc at 2.79 Å [icosahedron].", "Formation energy: −0.351 eV per atom, from hcp Sc (space group P6_3/mmc) and ferromagnetic hcp Co (space group P6_3/mmc).", "Magnetism: no moments.", "This is the lowest state found from six collinear starts. On the structure relaxed from parallel spins, rougher runs with fewer k-points give the states these energies in meV per Co: no moments, 0; parallel (1.0 μB on Co), +2.7.", "Band gap (AM05): none, so it is a metal. The density of states at the Fermi level, averaged over about 0.1 eV, is 0.98 per eV per atom."]}, "run_times": {"this_calculation": ["VASP, AM05 single point, 10 runs: from 28 s (6 atoms, 4×4×4 k-mesh, spin-polarised, light settings) to 6.8 min (12 atoms, 256 k-points, spin-polarised, light settings) on 16 vCPUs (AMD EPYC), summing to 21 min.", "The learned potential PET-OMat, finite-difference Hessian to precondition DFT's relaxation, 5 runs (6 atoms): 8 to 10 s each on 4 vCPUs (AMD EPYC), summing to 45 s.", "VASP, AM05 relaxation, 5 runs (6 atoms): from 2.5 min (9×9×9 k-mesh, 2 steps) to 8.7 min (6×6×6 k-mesh, spin-polarised, 9 steps) on 16 vCPUs (AMD EPYC), summing to 27 min.", "VASP, AM05 single point with band energies (6 atoms, 8×8×8 k-mesh, bands at 68 k-points): 90 s on 16 vCPUs (AMD EPYC).", "Together these used 13 vCPU-hours."]}}